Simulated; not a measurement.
{"formula": "Te2O5", "space_group": "P2_1", "property": "lattice thermal conductivity", "of": {"temperature_K": 300}, "method": {"name": "the phonons' Boltzmann equation with three-phonon, four-phonon and isotope scattering, and wave-like tunnelling between branches, on forces from r²SCAN", "program": "The DFT code, phono3py 4.13 and FourPhonon 1.3, with our own scripts for the force constants", "known_error": "In our test of r²SCAN near 300 K on 44 crystals that are bonded in three dimensions, it lay typically 13% above single crystals' measured values and 50% above polycrystals', and one in ten was off by a factor of 2."}, "notes": ["The conductivity is a mean over directions, for the perfect lattice as it is at 0 K, whether or not that survives to this temperature.", "The force constants were fitted to the forces in 142 randomly displaced supercells, with Born charges found by perturbation theory with r²SCAN.", "The strongest bonds set the cubic forces' share, which says little of a loosely held atom.", "The carriers' medians are weighted by the heat that each mode carries, and that of the free path needn't be the product of the other two. These medians follow whichever modes still carry the heat, so more scattering can raise them.", "The carriers' speed along a direction is only its part that way, and the figures that name no direction are of the mean.", "Branches are counted from the lowest at each wavevector.", "The phonons' mesh has 495 wavevectors, and a listed mode's share of the heat is that of all its equivalent wavevectors together. The modes nearest Γ also stand for the longer waves that the mesh misses, so their shares, and those of the lowest frequencies, depend on the mesh.", "Tunnelling between branches is in the conductivity, and is left out of the shares of the heat and of the medians. Tunnelling isn't calculated again for any figure in grains, with one isotope or without four-phonon scattering.", "The grains' walls are taken to scatter every phonon.", "Wavevectors q are in the reciprocal axes of the conventional cell.", "The values leave out spin–orbit coupling.", "The remaining notes are on the crystal's structure and ground state.", "The gap in r²SCAN is typically 20 to 30% too narrow, by our tests."], "values": {"conductivity_W_per_m_K": 6.4, "conductivity_by_axis_W_per_m_K": {"a": 7.0, "b": 9.2, "c": 3.4}, "principal_conductivities_W_per_m_K": [3.0, 7.0, 9.2], "isotopically_pure_conductivity_W_per_m_K": 6.5, "conductivity_in_100_nm_grains_W_per_m_K": 4.0, "lattice_thermal_diffusivity_mm2_per_s": 3.0, "isochoric_heat_capacity_MJ_per_m3_K": 2.15, "heat_carriers": {"median_free_path_nm": 51, "median_speed_km_per_s": 2.4, "median_lifetime_ps": 20, "percent_of_heat_capacity_that_carries_half_the_heat": 1.0}, "heat_carriers_along_the_best_direction": {"median_speed_km_per_s": 2.1, "median_lifetime_ps": 20, "percent_of_heat_capacity_that_carries_half_the_heat": 0.74}, "heat_carriers_along_the_worst_direction": {"median_speed_km_per_s": 1.4, "median_lifetime_ps": 21, "percent_of_heat_capacity_that_carries_half_the_heat": 0.4}, "frequency_below_which_heat_is_carried_cm-1": {"50%": 50, "90%": 149}, "percent_of_heat_by_frequency_cm-1": {"0 to 25": 7, "25 to 50": 42, "50 to 75": 23, "75 to 100": 8, "100 to 125": 5, "125 to 150": 5, "150 to 175": 3, "175 to 200": 2, "200 to 225": 1, "over 225": 5}, "percent_of_heat_by_branch": {"1": 25, "2": 30, "3": 22, "4": 6, "5": 4, "6": 4, "7 to 42": 10}, "modes_that_carry_the_most_heat": [{"branch": 3, "at": "q = (1/9, 0, 0)", "equivalent_wavevectors": 2, "frequency_cm-1": 38, "speed_km_per_s": 5.1, "lifetime_ps": 68, "percent_of_heat": 4.2}, {"branch": 2, "at": "q = (0, 1/11, 0)", "equivalent_wavevectors": 2, "frequency_cm-1": 29, "speed_km_per_s": 4.4, "lifetime_ps": 80, "percent_of_heat": 3.2}, {"branch": 3, "at": "q = (0, 1/11, 0)", "equivalent_wavevectors": 2, "frequency_cm-1": 30, "speed_km_per_s": 4.6, "lifetime_ps": 61, "percent_of_heat": 2.7}, {"branch": 2, "at": "q = (0, 1/11, 1/5)", "equivalent_wavevectors": 4, "frequency_cm-1": 32, "speed_km_per_s": 3.5, "lifetime_ps": 48, "percent_of_heat": 2.7}, {"branch": 2, "at": "q = (1/9, 1/11, 0)", "equivalent_wavevectors": 4, "frequency_cm-1": 26, "speed_km_per_s": 2.8, "lifetime_ps": 64, "percent_of_heat": 2.0}, {"branch": 1, "at": "q = (0, 1/11, 0)", "equivalent_wavevectors": 2, "frequency_cm-1": 15, "speed_km_per_s": 2.4, "lifetime_ps": 160, "percent_of_heat": 1.9}, {"branch": 1, "at": "q = (1/9, 1/11, 0)", "equivalent_wavevectors": 4, "frequency_cm-1": 20, "speed_km_per_s": 2.3, "lifetime_ps": 78, "percent_of_heat": 1.8}, {"branch": 2, "at": "q = (1/9, 0, 0)", "equivalent_wavevectors": 2, "frequency_cm-1": 27, "speed_km_per_s": 3.4, "lifetime_ps": 58, "percent_of_heat": 1.6}], "heat_capacity_weighted_anharmonic_linewidth_percent_of_frequency": 1.6, "cubic_forces_at_classical_thermal_displacements_percent_of_harmonic": 13, "four_phonon_percent_of_heat_carrying_phonons_scattering": 8, "tunnelling_percent_of_conductivity": 3}, "structure": {"cell": {"a": 5.411, "b": 4.73, "c": 8.029, "beta": 103.83}, "sites": [["Te", "2a", 0.1378, 0, 0.3785], ["Te", "2a", 0.2562, 0.3866, 0.0106], ["O", "2a", 0.0336, 0.6477, 0.0966], ["O", "2a", 0.1223, 0.3467, 0.4885], ["O", "2a", 0.1676, 0.5798, 0.7932], ["O", "2a", 0.333, 0.2078, 0.2238], ["O", "2a", 0.4692, 0.1464, 0.9085]], "relaxed_in": "r²SCAN", "starting_structure": "a measured one from the Crystallography Open Database"}, "ground_state": {"method": "r²SCAN", "program": "dft", "energy_above_hull_meV_per_atom": 0, "magnetic_order": "none"}, "notes_on_the_results": {"notes": ["The direction of the lowest principal value lies 6° from the normal to a and b.", "The conductivity would be 9% higher without four-phonon scattering, and 2% lower in the relaxation-time approximation.", "Our own correction for the longest sound waves, which phono3py's mesh samples poorly, gives 13% of the conductivity.", "A separate calculation of its harmonic spectrum, by frozen waves, found no imaginary mode at its own wavevectors."]}, "run_times": {"this_property": ["Drawing of randomly displaced supercells: 2 s on 4 vCPUs (AMD EPYC).", "r²SCAN single point, 88 runs: from 5 s (56 atoms, 6 k-points) to 14 s (70 atoms, 2×2×2 k-mesh) on 16 vCPUs (AMD EPYC), summing to 13 min.", "r²SCAN single point, 58 runs: from 11 s (56 atoms, 4 k-points) to 19 s (42 atoms, 9 k-points) on 4 vCPUs (AMD EPYC), summing to 13 min.", "r²SCAN DFPT permittivity and Born charges with their ground state (14 atoms, 80 k-points, 80-point k-mesh for the density and further k-points of its own for the field's response): 22 s on 16 vCPUs (Intel Xeon).", "phono3py and FourPhonon, phonon Boltzmann transport with three-phonon scattering and randomly sampled four-phonon processes, after a fit of force constants to given forces (14 atoms, 495 three-phonon q-points): 7.4 min on 16 vCPUs (AMD EPYC).", "Together these used 6.5 vCPU-hours."]}}